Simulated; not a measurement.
{"material": "amorphous SiO₂/largely crystalline HfO₂ with an oxide layer of 50% Tb and 50% Ti", "family": "dipole layers between amorphous silica and largely crystalline hafnia", "design": {"dopant": "Tb", "codopant": "Ti", "share": 50}, "added_cations_1e14_per_cm2": {"Tb": 3.63, "Ti": 3.63}, "method": "Learned potentials made this structure. NEP89 quenched the two films, and PET-MAD relaxed them, and then, with every mass set to 25 u, melted the middle of the stack at 5000 K, held it at 3200 K for 4.5 ps, cooled it to 1400 K in 9 ps and then to 100 K, and relaxed it. r²SCAN in our DFT code at 500 eV (PAW, Γ point, dipole correction) then relaxed it for up to 12 steps, towards 0.12 eV/Å. Atoms tagged 0 stayed where the potentials put them, and those tagged 2 moved as one body. The undoped stacks' and crystalline oxides' values were calculated beforehand in our DFT code, with the same PAW files. A threshold shift is the vacuum step of a blank, which is the same stack with a layer of HfO₂, less this stack's. The learned potential is poor for open 4f shells, so it melted Y in place of Tb, and only the DFT relaxation tells the two apart. There Tb is trivalent, with its 4f electrons held in the core, so their levels are left out of the gap.", "check_against_measurements": "This method missed its check: for six elements, differences between mean shifts were 0.32 V off, where 0.25 was allowed and predicting no change gives 0.44. That supports a large change's direction, and not its size. The other quantities are unchecked. No measured shift was compared for Tb. Measured with Ti alone, in other stacks: about +0.25 V for 1 nm of its oxide (Maeng et al., Applied Physics Letters 96, 082905, 2010).", "limits": "There is no silicon channel, gate metal or fixed charge, and the layer was put at the interface by hand. The potentials have no explicit long-range electrostatics. PET-MAD's energies favour large dipoles more than r²SCAN's do, so it probably exaggerates differences between layers. The slab's free faces can set its gap. The melt's height is fixed by an assumed volume for each oxide, which the added thickness mostly repeats.", "note": "This is one small glass. Its step scatters from glass to glass by 0.6 to 1.2 V, depending on the layer, so only the mean of many is a prediction. A state's shares are as our DFT code divides it among the atoms, and another division would give other shares.", "caution": "Some of these results are doubtful; see the notes after them.", "zero_of_the_shifts": "The blank only adds HfO₂ to HfO₂, which should shift nothing, yet its vacuum step lies 0.26 ± 0.05 V from that of the stack with no layer, for an unknown cause. So the zero of these shifts is unsure by about that much, and those from the blank were mostly more negative than the measured ones. This layer's mean shift is negative from the blank and positive from the stack with no layer, so the calculation doesn't show which way it moves a threshold.", "threshold_shift_of_all_cells_V": {"mean": -0.234, "standard_error": 0.068, "cells": 128, "mean_from_the_stack_with_no_layer": 0.031}, "r2SCAN": {"vacuum_step_hafnia_less_silica_eV": -2.154, "slab_gap_eV": 2.866, "highest_filled_state_shares": {"O": 0.95, "Si": 0.04, "Hf": 0.0, "Ti": 0.0, "Tb": 0.01}, "lowest_empty_state_shares": {"O": 0.2, "Si": 0.0, "Hf": 0.04, "Ti": 0.76, "Tb": 0.0}, "threshold_shift_V": 1.38, "largest_force_left_eV_per_angstrom": 0.104, "dopants": {"Tb": {"effective_coordination_number": 4.68, "oxygen_bond_angstrom": 2.268, "share_of_its_oxygens_on_Si": 0.59, "share_of_its_oxygens_on_Hf": 0.35}, "Ti": {"effective_coordination_number": 4.66, "oxygen_bond_angstrom": 1.901, "share_of_its_oxygens_on_Si": 0.18, "share_of_its_oxygens_on_Hf": 0.71}}, "Si_O_Si_bridges": 42, "oxygens_on_one_Si": 12, "O_O_bonds": 0}, "structure_from_the_learned_potentials": {"cell_angstrom": [10.5, 10.5, 29.0], "elements": "O O O O O O Si O O O O Si O Si O O O O O O Si Si O O O Si O O Si Si O O Si O O O Si Si O O O Si O Si O Si O O O O O Si Si Si O O Si Si O Si O Si O Si O O O Si O O O Si O O O Hf O O O Hf Hf Hf O O O Hf Hf O O O O O O O O O O O Hf O O Hf O Hf O Hf O O Hf Hf O O Hf O O Hf Hf Hf O O O O O Hf Hf Hf O O O O O O Hf O O O Hf Hf O O Hf Hf O O Ti O Ti O O O Ti O Tb Tb O O O Ti O O Tb O O O Tb O", "tags": "1000110101101101010001000110101111010011010010111001100011011011001000101211222212112122121222211111122121122121211221122221211112122112111222121111111111111111111111", "positions_angstrom": [[5.902, 4.174, 13.882], [0.661, 9.747, 8.165], [6.392, 0.08, 5.901], [7.056, 6.276, 7.79], [8.311, 0.736, 11.735], [6.993, 8.409, 10.854], [3.548, 4.322, 8.412], [10.492, 0.214, 10.463], [1.014, 5.761, 5.542], [1.928, 8.876, 10.317], [5.209, 8.237, 12.791], [2.032, 4.522, 5.841], [0.756, 9.422, 16.689], [6.131, 9.298, 9.818], [0.21, 8.219, 6.047], [8.764, 2.008, 9.45], [8.786, 9.761, 6.89], [3.899, 5.333, 9.633], [6.623, 9.384, 8.315], [3.448, 2.837, 9.06], [7.683, 5.137, 8.721], [4.666, 9.767, 12.838], [4.848, 4.446, 7.443], [6.923, 8.059, 5.965], [3.56, 4.6, 5.19], [10.258, 6.447, 9.581], [6.466, 4.469, 9.635], [0.083, 6.417, 7.954], [0.482, 9.346, 9.732], [8.781, 2.547, 7.915], [2.928, 7.472, 15.674], [10.274, 4.818, 13.209], [3.33, 9.642, 10.173], [3.707, 10.273, 11.624], [0.452, 0.403, 5.787], [10.065, 2.631, 11.674], [10.4, 6.648, 6.344], [6.131, 1.59, 6.468], [9.285, 2.629, 14.31], [2.959, 5.622, 13.822], [1.228, 3.154, 5.392], [10.332, 3.171, 13.22], [7.602, 1.926, 7.027], [0.953, 1.858, 6.354], [10.042, 8.054, 9.92], [5.069, 4.354, 5.836], [8.768, 5.773, 9.748], [4.6, 8.72, 9.778], [6.309, 2.452, 11.98], [2.431, 1.623, 6.963], [10.278, 2.245, 7.408], [9.452, 1.407, 10.808], [6.72, 0.925, 11.747], [3.51, 1.493, 8.155], [5.62, 2.829, 5.516], [5.017, 1.381, 7.621], [3.716, 6.103, 15.129], [5.144, 3.157, 12.886], [8.871, 6.285, 5.857], [5.224, 4.998, 10.57], [0.863, 5.753, 10.512], [7.275, 6.494, 6.199], [4.407, 4.042, 11.665], [6.513, 7.464, 12.124], [2.263, 4.556, 7.453], [8.531, 4.134, 7.783], [6.127, 0.34, 10.348], [10.399, 9.663, 6.72], [6.222, 5.468, 5.444], [3.064, 0.186, 8.964], [7.671, 7.089, 13.15], [7.186, 9.444, 6.78], [1.688, 7.312, 17.998], [3.954, 10.332, 23.798], [7.431, 6.744, 20.091], [9.063, 8.117, 19.745], [9.19, 2.685, 21.797], [7.45, 7.892, 23.753], [7.456, 10.334, 23.801], [5.701, 3.933, 23.381], [9.229, 2.946, 19.656], [7.453, 1.274, 22.276], [5.758, 4.112, 17.942], [7.626, 5.576, 16.214], [3.951, 2.639, 23.748], [6.034, 4.49, 15.793], [3.956, 6.519, 22.275], [9.203, 0.155, 21.987], [10.226, 8.061, 14.888], [3.95, 5.082, 23.806], [0.296, 1.306, 16.164], [2.196, 2.679, 21.795], [0.456, 5.079, 23.81], [9.198, 7.933, 21.795], [5.705, 0.156, 21.983], [9.429, 9.752, 18.676], [8.988, 1.668, 17.998], [5.632, 6.552, 18.136], [2.205, 3.115, 19.716], [7.506, 1.486, 20.124], [0.427, 4.161, 19.939], [5.706, 9.184, 23.373], [5.699, 2.682, 21.792], [5.788, 2.787, 19.653], [7.451, 5.084, 23.81], [0.449, 0.564, 18.074], [2.222, 1.859, 18.148], [0.446, 2.637, 23.751], [9.2, 3.934, 23.385], [5.737, 8.038, 19.517], [5.705, 5.403, 21.991], [3.908, 1.634, 20.192], [7.453, 6.522, 22.28], [3.893, 6.716, 19.97], [8.447, 0.181, 15.74], [2.207, 9.181, 23.373], [0.457, 6.516, 22.278], [7.458, 0.145, 18.47], [4.136, 4.063, 19.821], [2.212, 7.928, 21.788], [7.446, 2.64, 23.753], [3.96, 7.89, 23.746], [9.204, 5.407, 21.998], [2.322, 8.113, 19.699], [3.953, 1.27, 22.273], [0.398, 5.621, 18.389], [0.435, 7.032, 20.141], [7.327, 9.284, 19.968], [0.8, 10.484, 13.939], [0.461, 7.887, 23.745], [7.194, 2.805, 16.077], [2.204, 5.401, 21.988], [9.204, 9.185, 23.378], [9.134, 6.867, 18.221], [0.365, 5.956, 16.3], [0.454, 10.328, 23.804], [7.574, 5.472, 18.337], [3.715, 0.409, 18.494], [0.366, 1.594, 20.016], [2.201, 0.153, 21.984], [0.452, 1.269, 22.278], [2.202, 3.932, 23.381], [1.838, 9.929, 19.074], [5.706, 7.931, 21.788], [4.168, 5.257, 18.398], [4.125, 9.23, 19.596], [10.232, 9.997, 15.192], [5.252, 6.641, 15.137], [5.795, 6.196, 11.423], [5.676, 1.252, 18.328], [1.123, 7.613, 16.179], [4.109, 2.248, 13.668], [1.934, 4.81, 12.174], [9.078, 6.196, 14.518], [9.286, 4.319, 18.078], [7.455, 4.035, 19.832], [3.606, 10.459, 16.614], [8.766, 1.959, 15.952], [2.306, 4.773, 18.391], [3.852, 9.908, 14.195], [2.486, 1.206, 14.669], [6.064, 0.094, 12.963], [1.421, 2.888, 13.431], [6.174, 9.176, 17.707], [4.857, 8.808, 15.832], [3.951, 4.945, 16.33]]}, "structure_after_r2SCAN": {"cell_angstrom": [10.5, 10.5, 29.0], "elements": "O O O O O O Si O O O O Si O Si O O O O O O Si Si O O O Si O O Si Si O O Si O O O Si Si O O O Si O Si O Si O O O O O Si Si Si O O Si Si O Si O Si O Si O O O Si O O O Si O O O Hf O O O Hf Hf Hf O O O Hf Hf O O O O O O O O O O O Hf O O Hf O Hf O Hf O O Hf Hf O O Hf O O Hf Hf Hf O O O O O Hf Hf Hf O O O O O O Hf O O O Hf Hf O O Hf Hf O O Ti O Ti O O O Ti O Tb Tb O O O Ti O O Tb O O O Tb O", "tags": "1000110101101101010001000110101111010011010010111001100011011011001000101211222212112122121222211111122121122121211221122221211112122112111222121111111111111111111111", "positions_angstrom": [[5.836, 4.321, 13.769], [0.661, 9.747, 8.165], [6.392, 0.08, 5.901], [7.056, 6.276, 7.79], [8.293, 0.776, 11.758], [6.968, 8.46, 10.848], [3.548, 4.322, 8.412], [10.459, 0.22, 10.462], [1.014, 5.761, 5.542], [1.904, 8.893, 10.33], [5.091, 8.322, 12.715], [2.032, 4.522, 5.841], [0.533, 9.612, 16.547], [6.108, 9.34, 9.806], [0.21, 8.219, 6.047], [8.736, 2.003, 9.443], [8.786, 9.761, 6.89], [3.874, 5.372, 9.602], [6.623, 9.384, 8.315], [3.448, 2.837, 9.06], [7.683, 5.137, 8.721], [4.596, 9.862, 12.784], [4.848, 4.446, 7.443], [6.923, 8.059, 5.965], [3.56, 4.6, 5.19], [10.234, 6.47, 9.558], [6.456, 4.494, 9.637], [0.083, 6.417, 7.954], [0.461, 9.357, 9.729], [8.781, 2.547, 7.915], [2.762, 7.653, 15.559], [10.234, 4.952, 13.047], [3.304, 9.658, 10.167], [3.663, 10.387, 11.572], [0.452, 0.403, 5.787], [10.054, 2.664, 11.622], [10.4, 6.648, 6.344], [6.131, 1.59, 6.468], [9.119, 2.889, 14.19], [2.826, 5.806, 13.686], [1.228, 3.154, 5.392], [10.255, 3.315, 13.129], [7.602, 1.926, 7.027], [0.953, 1.858, 6.354], [10.011, 8.071, 9.912], [5.069, 4.354, 5.836], [8.756, 5.785, 9.75], [4.584, 8.747, 9.793], [6.298, 2.496, 11.979], [2.431, 1.623, 6.963], [10.278, 2.245, 7.408], [9.428, 1.42, 10.8], [6.701, 0.968, 11.733], [3.51, 1.493, 8.155], [5.62, 2.829, 5.516], [5.017, 1.381, 7.621], [3.537, 6.287, 15.008], [5.116, 3.223, 12.834], [8.871, 6.285, 5.857], [5.202, 5.045, 10.533], [0.864, 5.779, 10.446], [7.275, 6.494, 6.199], [4.381, 4.067, 11.598], [6.41, 7.538, 12.09], [2.263, 4.556, 7.453], [8.531, 4.134, 7.783], [6.119, 0.386, 10.33], [10.399, 9.663, 6.72], [6.222, 5.468, 5.444], [3.064, 0.186, 8.964], [7.538, 7.189, 13.147], [7.186, 9.444, 6.78], [1.492, 7.547, 17.867], [3.712, 10.623, 23.646], [7.2, 7.015, 19.933], [8.834, 8.371, 19.588], [8.949, 2.976, 21.644], [7.208, 8.183, 23.6], [7.214, 10.625, 23.648], [5.46, 4.224, 23.228], [9.003, 3.198, 19.499], [7.211, 1.565, 22.123], [5.551, 4.369, 17.814], [7.442, 5.761, 16.092], [3.71, 2.93, 23.595], [5.855, 4.679, 15.666], [3.715, 6.81, 22.122], [8.962, 0.446, 21.834], [10.095, 8.228, 14.728], [3.709, 5.373, 23.654], [0.09, 1.476, 16.008], [1.955, 2.97, 21.643], [0.215, 5.37, 23.658], [8.956, 8.224, 21.642], [5.464, 0.447, 21.831], [9.197, 10.002, 18.533], [8.775, 1.902, 17.837], [5.381, 6.826, 17.964], [1.97, 3.356, 19.553], [7.285, 1.765, 19.979], [0.199, 4.414, 19.805], [5.464, 9.475, 23.22], [5.457, 2.973, 21.64], [5.558, 3.06, 19.498], [7.21, 5.375, 23.658], [0.222, 0.789, 17.914], [1.993, 2.094, 17.981], [0.205, 2.928, 23.598], [8.958, 4.225, 23.232], [5.518, 8.295, 19.373], [5.463, 5.694, 21.838], [3.659, 1.906, 20.044], [7.211, 6.813, 22.128], [3.67, 6.974, 19.834], [8.261, 0.372, 15.499], [1.965, 9.472, 23.221], [0.215, 6.807, 22.126], [7.24, 0.407, 18.362], [3.909, 4.325, 19.675], [1.971, 8.219, 21.636], [7.204, 2.932, 23.601], [3.718, 8.181, 23.594], [8.963, 5.698, 21.846], [2.1, 8.37, 19.553], [3.711, 1.561, 22.12], [0.184, 5.869, 18.262], [0.201, 7.298, 19.994], [7.101, 9.555, 19.853], [0.651, 10.653, 13.792], [0.22, 8.178, 23.592], [6.989, 2.969, 15.967], [1.963, 5.692, 21.836], [8.962, 9.476, 23.226], [8.915, 7.121, 18.069], [0.18, 6.161, 16.186], [0.213, 10.619, 23.651], [7.364, 5.721, 18.186], [3.483, 0.655, 18.356], [0.143, 1.852, 19.866], [1.96, 0.444, 21.832], [0.21, 1.56, 22.125], [1.961, 4.224, 23.228], [1.604, 10.176, 18.948], [5.464, 8.222, 21.636], [3.938, 5.508, 18.25], [3.903, 9.478, 19.438], [10.046, 10.167, 15.009], [5.082, 6.786, 15.023], [5.72, 6.261, 11.388], [5.44, 1.499, 18.205], [0.946, 7.826, 16.032], [4.06, 2.363, 13.642], [1.948, 4.816, 12.046], [9.01, 6.274, 14.398], [9.069, 4.573, 17.952], [7.232, 4.298, 19.692], [3.378, 10.594, 16.513], [8.564, 2.137, 15.783], [2.076, 5.004, 18.251], [3.754, 10.034, 14.117], [2.373, 1.316, 14.589], [6.015, 0.145, 12.944], [1.325, 3.012, 13.423], [6.007, 9.419, 17.594], [4.73, 8.947, 15.755], [3.74, 5.135, 16.211]]}, "notes_on_the_results": {"known_limit": "Where our DFT code holds a lanthanide's 4f shell in the core, it uses pslibrary's PAW files with an added f projector. That projector was set by agreement with VASP, so a repeat in VASP isn't wholly independent. "}, "run_times": ["melt and quench of 2 cells with the learned potential PET-MAD, 64 runs (166 atoms): 2,041 to 7,983 s each on 4 vCPUs (AMD EPYC, Intel Xeon).", "r²SCAN relaxation in our DFT code, 128 runs (166 atoms): 125 to 1,268 s each on 16 vCPUs (AMD EPYC, Intel Xeon).", "HSE06 single point in our DFT code, 4 runs (166 atoms): 578 to 921 s each on 16 vCPUs (AMD EPYC, Intel Xeon)."]}